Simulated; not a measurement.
{"property": "XPS core-level shifts at a defect", "host": "Hf₀.₅Zr₀.₅O₂ in hafnia's polar orthorhombic form, with Hf and Zr in alternate (001) planes", "formula": "HfZrO4", "space_group": "Pc", "defect": "Sc on a site of Hf next to Sr on a site of Hf", "symbol": "Sc_Hf–Sr_Hf(-1)", "charge": -1, "series": ["Core-level shifts of Sc in Hf₀.₅Zr₀.₅O₂ in hafnia's polar orthorhombic form, with Hf and Zr in alternate (001) planes", "Core-level shifts of Sr in Hf₀.₅Zr₀.₅O₂ in hafnia's polar orthorhombic form, with Hf and Zr in alternate (001) planes", "Core-level shifts of the host's atoms around a guest on a site of Hf next to Sr on a site of Hf in Hf₀.₅Zr₀.₅O₂ in hafnia's polar orthorhombic form, with Hf and Zr in alternate (001) planes"], "method": "Every value is calculated by DFT, and not measured, in the plane-wave PAW program VASP 6.6.1. The cell has 144 sites, on a lattice from r²SCAN in our DFT code, with one mean-value k-point, a cutoff of 410 eV and the PAW files Hf_sv_GW, O, Sc_sv, Sr_sv and Zr_sv. The start is the lowest state of this charge in an earlier search of many sites, shapes and spins, in r²SCAN and HSE06. Its relaxation is in the meta-GGA r²SCAN, as a closed shell. That state's bonds, charges and core levels are used to choose at most three atoms, within 5.5 Å of the defect. On that structure, r²SCAN, the screened hybrid HSE06 and the GGA PBEsol give each one's binding energy as the difference of two total energies (ΔSCF), without and with a whole core hole. Its electron leaves the cell, the valence electrons relax, and the atoms and the other core electrons are held. The hole has no spin, and there is no spin–orbit coupling. Such an energy holds a constant of the PAW file, so only its shift is given, from a reference in the same supercell. Our own code aligns each cell with the perfect one by its far atoms' core levels, and takes out the potential of a charged defect's images, as Kumagai and Oba's point charges (Phys. Rev. B 89, 195205) in the crystal's calculated static permittivity. Bader charges are from critic2, with the smooth valence density summed in the whole density's basins, so they can differ from all-electron ones. The warm-ups start from neutral atoms' density, which in a charged cell draws a harmless warning from VASP's mixer (BRMIX).", "definitions": "A positive shift is to a higher binding energy. It's that between two peaks of one sample, with one Fermi level, in the limit of few defects. A defect that moves the Fermi level also moves all the peaks together, which isn't counted. A charged defect's own potential is counted, with no screening by free carriers or by a nearby defect of the other sign. The initial-state part is from the Kohn–Sham core level in the ground state, and the screening part is the rest, which is negative where the electrons screen the hole better than at the reference. The final state is the one that an SCF with a closed shell reached, and there are no satellites, widths or intensities. Few atoms lie beside a dilute defect, so a shift doesn't show that its peak could be seen. A small v is a vacancy.", "lab_check": "This method missed its lab check, whose mark was a mean miss of 25%. On 36 shifts of a host's atom with one or two known bonds changed, r²SCAN's mean miss was 0.63 eV, or 56% of the measured shifts' mean size (59% in HSE06 and 52% in PBEsol). Of the 34 that were measured at 0.3 eV or more, it gave 33 the right sign and 1 almost no shift, but it gave the smaller shift of Si–H in silicon the wrong sign. All are lines of O, C, Si, Ge or As, so no metal's line was checked, and none was measured at a lone defect in a bulk crystal. They are of the same bond at a surface, at an interface or in a film, where its strain, screening and charge differ. Our shift was too large in 13 of the 14 where our defect was charged (mostly O–H), and too small in 15 of the 22 where it was neutral. On 6 shifts between two forms of a guest, mostly in heavily doped or implanted samples, r²SCAN's mean miss was 2.55 eV (89%), with every sign right. Most of that miss is from two shifts in SiO₂ between forms of opposite charge, which it made about 2.5 times too large.", "known_error": "In our tests in r²SCAN, a cell about twice as large moved 35 shifts at 16 charged defects by a mean 0.02 eV (1.5% of their mean size) and at most 0.08, and 12 shifts at 6 neutral ones by a mean 0.04 eV (6%) and at most 0.15, at a deep defect in silicon. A cutoff of 600 eV with harder PAW files for the light elements moved 20 shifts by a mean 0.01 eV (0.7%). Like atoms' core levels in the perfect cells differ by up to 0.04 eV, and mostly by under 0.01, so a shift of under 0.1 eV means little. Searching 61 defects again, with three times the random moves, found a lower state at 7 of their 183 stable charges (4%).", "lines": [{"line": "Sc 2p", "atom": "Sc1", "which": "the defect's own Sc", "neighbours_in_r²SCAN": "8 O at 2.00 to 2.71 Å", "Bader_charge_in_r²SCAN_e": 2.09, "against": "the line of Sc_Hf(-1) in the same crystal", "shift_eV": {"r²SCAN": -0.01, "HSE06": 0.02, "PBEsol": -0.03}, "agreement_between_methods": "The three methods agree that it's within 0.1 eV of zero. They span 0.05 eV.", "parts_in_r²SCAN_eV": {"initial_state": -0.06, "screening": 0.05}, "alignment_and_images_included_in_r²SCAN_eV": -0.03, "reference_sites_in_r²SCAN": [{"neighbours": "7 O at 2.07 to 2.33 Å", "Bader_charge_e": 2.12}]}, {"line": "Sr 3d", "atom": "Sr2", "which": "the defect's own Sr", "neighbours_in_r²SCAN": "8 O at 2.34 to 2.92 Å", "Bader_charge_in_r²SCAN_e": 1.61, "against": "the line of Sr_Hf(-2) in the same crystal", "shift_eV": {"r²SCAN": 1.15, "HSE06": 1.19, "PBEsol": 1.09}, "agreement_between_methods": "The three methods agree on the sign. They span 0.10 eV, or 9% of their mean size.", "parts_in_r²SCAN_eV": {"initial_state": 1.13, "screening": 0.02}, "alignment_and_images_included_in_r²SCAN_eV": 0.09, "reference_sites_in_r²SCAN": [{"neighbours": "8 O at 2.26 to 3.09 Å", "Bader_charge_e": 1.58}]}, {"line": "O 1s", "atom": "O6", "which": "the O whose bonds the defect changes most, or one of several such, which is on or near a site of its own, 2.1 Å from the nearest part of the defect", "neighbours_in_r²SCAN": "1 O at 1.49 Å, 1 Sc at 2.12 Å, 1 Zr at 2.16 Å and 1 Sr at 2.53 Å", "Bader_charge_in_r²SCAN_e": -0.73, "against": "the line of O on the same kind of site in the perfect crystal", "note": "With the hole the lowest empty level lies only 0.12 eV in r²SCAN and 0.11 eV in PBEsol above the highest filled one, at this k-point. So some charge may have fallen towards that hole, or another final state may lie close by, and this shift is less sure.", "shift_eV": {"r²SCAN": 2.8, "HSE06": 3.08, "PBEsol": 2.6}, "shift_from_the_mean_line_of_all_its_sites_eV": {"r²SCAN": 2.58, "HSE06": 2.84, "PBEsol": 2.37}, "agreement_between_methods": "The three methods agree on the sign. They span 0.48 eV, or 17% of their mean size.", "parts_in_r²SCAN_eV": {"initial_state": 2.8, "screening": 0.0}, "alignment_and_images_included_in_r²SCAN_eV": -0.23, "reference_sites_in_r²SCAN": [{"share": 0.25, "neighbours": "2 Hf at 2.12 to 2.24 Å and 2 Zr at 2.15 to 2.26 Å", "Bader_charge_e": -1.34, "shift_from_the_mean_eV": 0.21}, {"share": 0.25, "neighbours": "2 Hf at 2.13 to 2.25 Å and 2 Zr at 2.13 to 2.26 Å", "Bader_charge_e": -1.34, "shift_from_the_mean_eV": 0.23}, {"is_this_atom's": true, "share": 0.25, "neighbours": "2 Hf at 2.04 to 2.13 Å and 1 Zr at 2.17 Å", "Bader_charge_e": -1.32, "shift_from_the_mean_eV": -0.22}, {"share": 0.25, "neighbours": "2 Zr at 2.04 to 2.16 Å and 1 Hf at 2.13 Å", "Bader_charge_e": -1.32, "shift_from_the_mean_eV": -0.22}]}], "structure_in_r²SCAN": {"shape": "One Sc lies 0.42 Å from a 7-fold site of Hf, with 8 O at 2.00 to 2.71 Å. One Sr lies 0.32 Å from a 7-fold site of Hf, with 8 O at 2.34 to 2.92 Å. Those two atoms are 3.64 Å apart. Of the host's other atoms, these have drawn together: O–O from 2.54 to 1.49 Å.", "largest_force_eV_per_Å": 0.02, "triplet_above_the_closed_shell_at_this_structure_and_k_point_eV": 3.46, "nearest_and_most_shifted_atoms": {"columns": "atom, x, y and z (Å from the defect's middle), Bader charge (e), and initial-state shift (eV; O 1s, Sc 2p and Sr 3d) from its own site in the perfect crystal, or for one of the defect's own atoms from its reference", "rows": ["Sc1 -1.390 -1.170 0.121 +2.09 -0.06", "Sr2 1.390 1.171 -0.121 +1.61 +1.13", "O3 -2.554 -2.348 1.244 -1.33 -0.14", "O4 -1.918 0.492 -0.865 -1.33 -0.23", "O5 -0.450 -0.195 1.688 -1.34 -0.12", "O6 0.459 -1.052 -0.901 -0.73 +2.80", "O7 -2.693 -2.292 -1.354 -1.35 -0.24", "O8 0.035 2.523 1.218 -1.33 -0.57", "O9 3.383 0.246 -1.024 -1.32 -0.50", "O10 2.164 0.353 2.017 -1.31 -0.60", "O11 0.099 -2.438 -1.299 -0.77 +2.60", "O12 0.129 -2.715 1.201 -1.34 -0.48", "O13 -0.137 2.514 -1.474 -1.34 -0.46", "O14 2.746 2.863 -1.455 -1.34 -0.62", "O15 2.840 2.810 1.201 -1.33 -0.49", "O16 -3.094 0.335 1.597 -1.35 +0.04"]}, "references": {"Sc_Hf(-1)": "One Sc lies on a 7-fold site of Hf, with 7 O at 2.07 to 2.33 Å.", "Sr_Hf(-2)": "One Sr lies on a 7-fold site of Hf, with 8 O at 2.26 to 3.09 Å."}, "primitive_cell_Å": ["0.0000 5.0511 0.0000", "-0.0077 0.0000 5.0781", "5.2654 0.0000 -0.0080"], "supercell_matrix": [[-2, 1, -1], [1, -2, -1], [-1, -2, 1]], "nearest_image_Å": 12.5}, "run_times": ["r²SCAN relaxation in VASP, with core levels and a triplet's single point, 3 runs (144 atoms): 953 to 2,939 s each on 16 vCPUs (AMD EPYC, Intel Xeon).", "r²SCAN relaxation of the perfect cell in VASP, with core levels (144 atoms): 748 s on 16 vCPUs (AMD EPYC).", "r²SCAN single point in VASP, and its Bader charges in critic2, 4 runs (144 atoms): 196 to 361 s each on 16 vCPUs (AMD EPYC, Intel Xeon).", "r²SCAN single points without a core hole and with each, in VASP, from a semilocal warm-up, 4 runs (144 atoms): 310 to 2,241 s each on 16 vCPUs (AMD EPYC, Intel Xeon).", "HSE06 single point without a core hole, in VASP, from a semilocal warm-up, 4 runs (144 atoms): 1,276 to 2,050 s each on 16 vCPUs (AMD EPYC).", "HSE06 single point with a core hole, in VASP, from a semilocal warm-up, 9 runs (144 atoms): 953 to 1,629 s each on 16 vCPUs (AMD EPYC, Intel Xeon).", "PBEsol single points without a core hole and with each, in VASP, from a semilocal warm-up, 4 runs (144 atoms): 391 to 1,438 s each on 16 vCPUs (AMD EPYC).", "PBEsol single point without a core hole, in VASP, from a semilocal warm-up (144 atoms): 122 s on 16 vCPUs (AMD EPYC)."]}